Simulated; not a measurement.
{"formula": "In2Te5", "space_group": "Cc", "property": "electronic permittivity and Born charges", "method": {"name": "HSE06 perturbation theory, with the ions held, on the structure from r²SCAN+rVV10", "program": "dft", "known_error": "In our tests of HSE06 on 19 crystals without moments, the electronic permittivity was typically 2% from the measured one, and at worst 35% too low."}, "notes": ["The structure's stability wasn't tested in HSE06.", "The values leave out spin–orbit coupling.", "The remaining notes are on the crystal's structure and ground state.", "Without spin–orbit coupling, a narrow gap in r²SCAN+rVV10 of a compound of Sb, Te, Hg or Tl can be too wide as well as too narrow."], "caution": "Some of these results are doubtful; see the notes after them.", "values": {"electronic_permittivity": null, "refractive_index": null, "principal_refractive_indices": null, "birefringence": null, "reflectance_below_the_gap": null, "electronic_polarisability_Å3_per_formula_unit": null, "electronic_permittivity_tensor": null, "born_charges_e": null}, "structure": {"cell": {"a": 4.338, "b": 16.612, "c": 13.643, "beta": 91.4}, "sites": [["In", "4a", 0, 0.0025, 0], ["In", "4a", 0.0141, 0.3848, 0.1695], ["Te", "4a", 0.0149, 0.0099, 0.7114], ["Te", "4a", 0.0264, 0.3064, 0.5896], ["Te", "4a", 0.4625, 0.3408, 0.4364], ["Te", "4a", 0.4863, 0.2699, 0.7405], ["Te", "4a", 0.4949, 0.1026, 0.4582]], "relaxed_in": "r²SCAN+rVV10", "starting_structure": "a calculated one from the Materials Project"}, "ground_state": {"method": "r²SCAN+rVV10", "program": "dft", "energy_above_hull_meV_per_atom": 0, "magnetic_order": "none"}, "notes_on_the_results": {"notes": ["The numbers that follow are only as calculated, and are too unsure to count as results. The response to a field didn't converge with the k-points of our usual mesh, and a run on a finer one gave no result.", "Electronic permittivity ε∞, with the ions held: 8.60 along b, and from 9.54 to 13.51 in the plane of a and c, with a mean of 10.55. Well below the gap and above the vibrations, the mean gives a refractive index of 3.248, and the birefringence is 0.742. Light that passes straight through the layers has indices of 2.933 and 3.672, which differ by 0.739.", "Born charges in e, as means over directions, with their range over an element's sites: In +2.59 to +2.67, Te −2.50 to +2.95.", "Where the gap without exact exchange is narrow or closed, as it is here, HSE06's electronic permittivity can be far off."]}, "run_times": {"this_property": ["HSE06 single point (14 atoms, 20 k-points): 4.9 min on 16 vCPUs (AMD EPYC).", "HSE06 DFPT permittivity and Born charges with their ground state (14 atoms, 20 k-points): 23 min on 32 vCPUs (AMD EPYC).", "r²SCAN DFPT permittivity and Born charges with their ground state (14 atoms, 20 k-points): 95 s on 16 vCPUs (AMD EPYC).", "r²SCAN DFPT permittivity and Born charges with their ground state (14 atoms, 81 k-points, 864-point k-mesh for the field's response in a reduced basis): 17 min on 32 vCPUs (Intel Xeon).", "HSE06 DFPT permittivity and Born charges with their ground state, unfinished (14 atoms, 96 k-points): 10 h on 32 vCPUs (AMD EPYC).", "Together these used 343 vCPU-hours."]}}